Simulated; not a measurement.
{"formula": "CaY2AgAu2Al3", "space_group": "Amm2", "property": "optical response and colour of a metal", "method": {"name": "r²SCAN", "program": "dft", "known_error": "In our tests on 21 metals, its reflectance near 633 nm missed the measured one by 4 percentage points in the median, but by 19 to 28 in copper, TiN and AuAl₂, and in an earlier test by 38 in VN."}, "notes": ["The spectrum is that of independent particles, without local fields or spin–orbit coupling. The free electrons' damping isn't calculated, but taken as 0.1 eV. The transitions between bands are smeared by 0.1 eV, and their lifetimes, which would smooth peaks and dips, are left out.", "A reflectance is a flat surface's at normal incidence, and the colour is that of its mirror reflection in daylight. They and ε are means over polarisations. The film is free-standing and has that mean ε, and the sunlight is AM1.5G. The sphere is far smaller than the wavelength, and a value for a range is a mean over photon energy.", "r²SCAN puts the filled d bands of Au too high, so any transitions from them begin too low, in a true metal by some tenths of an eV.", "The lowest plasmon is taken as the first energy at which ε₁ rises through zero with an ε₂ under 2, or under 5 if that zero is sharp. The strongest peak of energy loss can lie far higher. Over 8 eV ε₁ often grazes zero, so the plasmon can be many eV wide, and another zero could have counted. Its energy hasn't been tested against measurement."], "values": {"unscreened_plasma_energy_of_free_electrons_eV": 4.1, "least_unscreened_plasma_energy_over_polarisations_eV": 3.7, "polarisation_of_plasmon_and_onset": "along a", "lowest_plasmon_eV": 13.11, "interband_onset_eV": null, "reflectance_percent": {"450 nm": 50, "550 nm": 56, "633 nm": 55, "650 nm": 58}, "permittivity_at_633_nm": {"ε1": -3.3, "ε2": 15}, "interband_ε2": {"0.5 eV": 52, "0.75 eV": 34, "1 eV": 26, "1.25 eV": 25, "1.5 eV": 26, "2 eV": 16, "3 eV": 12, "5 eV": 6.1}, "plasmonic_quality_−ε1/ε2_at_633_nm": 0.21, "colour_CIELAB": {"L*": 79, "a*": 0, "b*": 4, "C*": 4}, "sunlight_absorbed_by_an_opaque_piece_percent": 40, "daylight_through_a_10_nm_film_percent": 27, "width_of_hyperbolic_range_eV": 0.0, "absorption_of_a_small_sphere_in_water_um2_per_um3": {"400 to 700 nm": 19, "700 to 1350 nm": 5.5}, "mean_interband_ε2_from_800_to_2500_nm": 30}, "structure": {"cell": {"a": 4.216, "b": 12.451, "c": 7.223}, "sites": [["Ca", "2a", 0, 0, 0], ["Y", "4d", 0, 0.2088, 0.3731], ["Ag", "2a", 0, 0, 0.584], ["Au", "4e", 0.5, 0.1678, 0.0836], ["Al", "2b", 0.5, 0, 0.348], ["Al", "4e", 0.5, 0.1191, 0.7004]], "relaxed_in": "r²SCAN", "starting_structure": "a calculated one from the Open Quantum Materials Database"}, "ground_state": {"method": "r²SCAN", "program": "dft", "energy_above_hull_meV_per_atom": 44, "magnetic_order": "none"}, "notes_on_the_results": {"notes": ["The free electrons' plasma energy is 4.10 eV (4.6 along a, 3.9 along b and 3.7 along c). The plasmon is given for light polarised along a, where the crystal conducts best. That polarisation's ε₁ first rises through zero at 1.21 eV, but with an ε₂ of 21 that is too damped to count as a plasmon. The lowest zero that is sharp, or has little loss, is the plasmon at 13.11 eV.", "Up to 8 eV, the mean ε₂ of the transitions between bands has a local peak of 4.5 at 7.1 eV. For light polarised along a, the ε₂ of the transitions between bands is already over 1 at 0.3 eV, the lowest energy that is looked at, so no onset is given. A clear window, in which it stays under 1 just above the plasmon, is looked for only where the plasmon lies under 5 eV.", "At 633 nm, by axis, ε is −9.3 + 13i along a, 0.32 + 17i along b and −0.83 + 16i along c. Depending on the polarisation, it reflects 64% along a, 51% along b and 51% along c, a contrast of 14 points by the unrounded values.", "The absorption of a small sphere of it in water has no strong, clear peak between 0.5 and 5 eV, but rises to 87 μm² per μm³ by 5 eV. The sphere's plasmon needs ε₁ near −3.5 and a small ε₂.", "From 4.45 eV to 4.83 eV, ε₁ is negative for one polarisation and positive for another, and that is the widest of several such stretches. But to count as hyperbolic it has to be larger in size than ε₂ in both, and no such range is 0.05 eV wide. Within that stretch it comes nearest at 4.60 eV, where ε is 0.86 + 7.6i along a, −3.3 + 5.3i along b and −1.9 + 6.0i along c."]}, "run_times": {"this_property": ["r²SCAN single point with independent-particle optics (9 atoms, 324 k-points, 121 bands, k·p interpolation between the k-points): 1.7 min on 4 vCPUs (AMD EPYC)."]}}